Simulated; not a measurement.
{"formula": "C28H32CdO9", "space_group": "C2", "property": "spin–orbit splittings at the band edges", "method": {"name": "r²SCAN with spin–orbit coupling", "program": "dft", "known_error": "In our tests on 11 semiconductors with no atom heavier than tellurium, r²SCAN's split-off energies were typically 5% under the measured ones (in Carrier and Wei, arXiv:cond-mat/0403409), while its gaps are usually too narrow, and its spin splittings have had only one test against measurement (Sakano et al., arXiv:1205.3005)."}, "notes": ["The bands, and so the gap, were made self-consistent with spin–orbit coupling, with no atom moved.", "Coordinates of k are in the reciprocal axes of the conventional cell.", "The remaining notes are on the crystal's structure and ground state.", "In a crystal of molecules, the gap in r²SCAN+rVV10 was typically 35 to 45% narrower than by G₀W₀ in our tests."], "caution": "The crystal's structure or ground state is in some doubt; see the notes after the results.", "structure": {"cell": {"a": 29.626, "b": 5.624, "c": 7.594, "beta": 94.71}, "sites": [["Cd", "2a", 0, -0.023, 0], ["H", "4c", 0.0195, 0.9108, 0.4385], ["H", "4c", 0.0316, 0.7087, 0.7273], ["H", "4c", 0.0401, 0.3502, 0.5498], ["H", "4c", 0.0473, 0.5716, 0.9084], ["H", "4c", 0.064, 0.6048, 0.3067], ["H", "4c", 0.0926, 0.4905, 0.6121], ["H", "4c", 0.0909, 0.1863, 0.5519], ["H", "4c", 0.1066, 0.1409, 0.8703], ["H", "4c", 0.1155, 0.7945, 0.1545], ["H", "4c", 0.152, 0.3176, 0.8009], ["H", "4c", 0.1538, 0.1354, 0.4112], ["H", "4c", 0.1591, 0.1561, 0.0021], ["H", "4c", 0.1867, 0.5895, 0.6246], ["H", "4c", 0.1949, 0.8617, 0.0909], ["H", "4c", 0.2263, 0.2449, 0.8851], ["H", "4c", 0.2336, 0.0032, 0.423], ["C", "4c", 0.056, 0.2622, 0.2016], ["C", "4c", 0.0757, 0.3599, 0.5231], ["C", "4c", 0.0804, 0.4323, 0.3323], ["C", "4c", 0.1292, 0.4609, 0.2892], ["C", "4c", 0.1414, 0.6646, 0.1953], ["C", "4c", 0.1431, 0.1535, 0.8672], ["C", "4c", 0.1621, 0.2949, 0.3398], ["C", "4c", 0.1854, 0.7024, 0.1585], ["C", "4c", 0.2015, 0.9228, 0.7568], ["C", "4c", 0.2134, 0.7112, 0.6711], ["C", "4c", 0.2076, 0.3289, 0.3025], ["C", "4c", 0.2198, 0.5385, 0.2122], ["C", "4c", 0.2344, 0.0827, 0.8174], ["C", "4c", 0.2424, 0.1652, 0.3566], ["O", "2b", 0, 0.8042, 0.5], ["O", "4c", 0.0416, 0.0646, 0.2564], ["O", "4c", 0.0497, 0.3176, 0.0405], ["O", "4c", 0.0424, 0.7277, 0.8515], ["O", "4c", 0.1565, 0.9495, 0.7731]], "relaxed_in": "r²SCAN+rVV10", "starting_structure": "a measured one from the Crystallography Open Database"}, "values": {"r²SCAN_gap_without_the_coupling_eV": 3.05, "r²SCAN_gap_with_the_coupling_eV": 3.05, "valence_top_at": "near k = (0.67, 0.33, 0.17)", "conduction_bottom_at": "Γ", "valence_spin_splitting_meV": 0, "conduction_spin_splitting_meV": 0, "conduction_spin_splitting_coefficient_α_eV_Å": "under 0.05"}, "ground_state": {"method": "r²SCAN+rVV10", "program": "dft", "energy_above_hull_meV_per_atom": 137, "magnetic_order": "none"}, "notes_on_the_results": {"notes": ["Without the coupling, neither edge is a threefold level that lies clear of the other bands, so no split-off energy is given.", "Spins at the valence edge: the band's two branches lie within 1 meV of each other. The edge is a valley away from the k-points at which time reversal makes them meet, so it has no linear coefficient.", "Spins at the conduction edge: the band's two branches lie within 1 meV of each other. Near Γ they have no splitting that is linear in k, or one with a coefficient under 0.05 eV Å.", "The remaining notes are on the crystal's structure and ground state.", "The crystal's relaxation moved far from the starting structure.", "Its volume ends 7% smaller and its cell's c ends 7% shorter than in the measured structure from which it began. The calculation leaves out thermal and zero-point expansion."]}, "run_times": {"this_property": ["r²SCAN single point, 2 runs (70 atoms): 11 s (15 k-points) and 23 s (64 k-points) on 16 vCPUs (AMD EPYC).", "r²SCAN single point with band energies, 2 runs (70 atoms, 15 k-points): 32 s (bands at 38 k-points) and 32 s (bands at 25 k-points) on 16 vCPUs (Intel Xeon).", "r²SCAN+SOC single point with band energies (70 atoms, 15 k-points, with a search for the band edges over many further k-points): 1.8 min on 16 vCPUs (AMD EPYC).", "Together these used 54 vCPU-minutes."]}}